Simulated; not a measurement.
{"formula": "LiRuO2", "space_group": "Pnnm", "property": "surface energy and work function", "of": {"face": "(1 0 0)", "termination": "O, with LiRu at 0.85 Å beneath it as cut"}, "method": {"name": "r²SCAN on a slab", "program": "dft", "known_error": "In our r²SCAN tests on four faces of Fe and Ni, work functions were 0.25 to 1.0 eV too low, and Fe's mean surface energy matched measurement; other magnets' are untested."}, "notes": ["The slab was started in the crystal's magnetic order, and no other was tried at the face.", "The surface stress is rough: in our test on one face of a metal, it went from 0.8 to 1.9 N/m with the mesh and the thickness.", "The cut breaks 14.3 Li–O (2.08 Å) and 14.3 Ru–O (2.07 Å) bonds per nm², for the two new faces together.", "The slab is bare and stoichiometric. A learned potential (PET-OMat) chose its cut and starting positions, from which r²SCAN relaxed it. A reconstruction may have been missed, and no other thickness was tried.", "The remaining notes are on the crystal's structure and ground state.", "Without a U, r²SCAN can turn an insulating oxide or halide with moments into a metal.", "r²SCAN can give a metal moments that are too large, or that the real one lacks, and can choose the wrong order."], "caution": "The crystal's structure or ground state is in some doubt; see the notes after the results.", "values": {"surface_energy_J_per_m2": 1.59, "work_function_eV": 5.13, "tensile_surface_stress_averaged_over_directions_N_per_m": -0.8, "outer_atoms_move_out_from_slab_middle_A": {"O": {"least": -0.13, "greatest": 0.04}}}, "structure": {"cell": {"a": 4.978, "b": 5.083, "c": 2.743}, "sites": [["Li", "2a", 0, 0, 0], ["Ru", "2c", 0, 0.5, 0], ["O", "4g", 0.3297, 0.2516, 0]], "relaxed_in": "r²SCAN", "starting_structure": "a calculated one from the Materials Project", "slab": {"atoms": 48, "thickness_A": 14.9, "surface_cell": {"a": 5.08, "b": 5.49, "gamma": 90.0}}}, "ground_state": {"method": "r²SCAN", "program": "dft", "energy_above_hull_meV_per_atom": 93, "magnetic_order": "ferromagnetic", "kind_of_order_is_decided_in_this_method": false}, "notes_on_the_results": {"notes": ["Relaxing doubles the face's cell.", "The remaining notes are on the crystal's structure and ground state.", "The magnetic order is undecided, since the lowest states are too close to rank with confidence."]}, "run_times": {"this_property": ["The learned potential PET-OMat, first guess at the structure, which DFT may not use (8 atoms): 9 s on 4 vCPUs (Intel Xeon).", "The learned potential PET-OMat, screening and relaxations of candidate slabs, 4 runs (at most 96 atoms): from 43 s (1 face) to 6.5 min (13 faces) on 16 vCPUs, summing to 9.1 min.", "r²SCAN relaxation in a fixed cell, 4 runs (spin-polarised, cell with vacuum): from 2.0 min (48 atoms, 56 k-points, 9 steps) to 21 min (64 atoms, 32 k-points, 27 steps) on 16 vCPUs, summing to 35 min.", "r²SCAN single point, 7 runs (spin-polarised): from 56 s (16 atoms, 1,430 k-points) to 7.4 min (48 atoms, 110 k-points, cell with vacuum) on 16 vCPUs, summing to 22 min.", "Together these used 18 vCPU-hours.", "These runs were for 4 cuts of its faces together."]}}